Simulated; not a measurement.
{"formula": "Cu2HgSiSe0.417S3.583", "space_group": "Pmn2_1", "property": "random alloy", "of": {"alloy": "Cu2HgSi(Se1-xSx)4", "x": 0.896}, "method": {"name": "r²SCAN on a special quasirandom cell of 96 atoms, at 0 K and without the entropy of mixing; the gap is HSE06's without spin–orbit coupling, self-consistent on one k-point, plus what a dense mesh adds in the end members, and with degenerate band edges averaged", "program": "The DFT code, and icet 4.0 for the arrangement", "known_error": "In our tests on 80 compounds of Cu or Ag, HSE06 missed the measured gap by 0.35 eV on average, and was usually too narrow; in 15 alloys, mostly of tetrahedral semiconductors, its bowing was 0.2 eV off on average."}, "notes": ["Se could take 3 kinds of site, and which it prefers wasn't sought."], "caution": "Some of these results are doubtful; see the notes after them.", "structure": {"cell": {"a": 7.655, "b": 6.483, "c": 6.299}, "sites": [["Cu", "4b", 0.2511, 0.1744, 0], ["Hg", "2a", 0, 0.6515, 0.006], ["Si", "2a", 0, 0.3192, 0.4954], [{"Se": 0.104, "S": 0.896}, "2a", 0, 0.2885, 0.8366], [{"Se": 0.104, "S": 0.896}, "2a", 0, 0.6429, 0.4113], [{"Se": 0.104, "S": 0.896}, "4b", 0.2233, 0.159, 0.3645]], "relaxed_in": "r²SCAN", "starting_structure": "one between the relaxed Cu2HgSiSe4 and Cu2HgSiS4, both begun in the structure of Cu2HgSiSe4, which is a calculated one from the Materials Project"}, "values": {"band_gap_eV": 1.58, "band_gap_with_spin_orbit_eV": null, "gap_type": null, "valence_top_at": "Γ", "conduction_bottom_at": "Γ", "bowing_at_this_x_eV": -0.02, "end_members_gaps_in_this_structure_eV": {"Cu2HgSiSe4": 1.05, "Cu2HgSiS4": 1.64}, "mixing_energy_meV_per_atom": 2.3, "interaction_parameter_eV_per_shared_site": 0.049, "formation_energy_eV_per_atom": -0.477, "density_g_per_cm3": 5.35, "volume_Å3_per_atom": 19.54, "volume_above_vegards_law_percent": 0.0}, "ground_state": {"method": "r²SCAN", "program": "dft", "energy_above_hull_meV_per_atom": 18}, "notes_on_the_results": {"notes": ["The direct and indirect gaps are too close to tell which is the smaller.", "The gap with spin–orbit coupling has no value, since an end member's gap in r²SCAN is too narrow for the coupling's change to be told. Taken as it stands, the coupling's change of −0.01 eV would give 1.57 eV.", "Among measured and predicted phases the hull is of Cu3SiS4 (I-42m), Cu2HgSiS4 (Pmn2_1), HgSe (P3_221), SiS2 (Ibam) and Hg, and lies 16 meV per atom below the end members in this structure, from which the mixing energy is taken.", "The structure is the supercell's average, in Cu2HgSiSe4's symmetry, and the atoms lie up to 0.19 Å from its sites. A learned potential took the relaxation's first steps, and DFT finished it.", "The formation energy is relative to fcc Cu, solid Hg, diamond Si, orthorhombic S₈ and trigonal Se.", "The HgSe on the hull lies 5 meV per atom below its usual form, which is in space group F-43m (COD 9000047)."]}, "run_times": {"this_property": ["r²SCAN single point, 6 runs (16 atoms): from 11 s (36 k-points, light settings) to 33 s (120 k-points) on 4 vCPUs (AMD EPYC), summing to 2.1 min.", "r²SCAN relaxation (16 atoms, 54 k-points, 5 steps): 11 s on 16 vCPUs (AMD EPYC).", "r²SCAN single point with band energies (16 atoms, 72 k-points, bands at 93 k-points): 20 s on 16 vCPUs (AMD EPYC).", "r²SCAN single point with band energies (16 atoms, 72 k-points, bands at 4 k-points): 22 s on 4 vCPUs (AMD EPYC).", "r²SCAN+SOC single point with band energies, 2 runs (16 atoms, 36 k-points): 23 s (with a search for the band edges over many further k-points) and 37 s (bands at 13 k-points) on 16 vCPUs (AMD EPYC).", "The learned potential PET-MAD, first guess at the structure, which DFT may not use (16 atoms): 18 s on 4 vCPUs (Intel Xeon).", "r²SCAN single point, 5 runs (16 atoms): from 32 s to 55 s (both of those: 48 k-points) on 4 vCPUs (Intel Xeon), summing to 3.4 min.", "r²SCAN relaxation, 2 runs: 11 s (16 atoms, 72 k-points, 5 steps) and 3.6 min (96 atoms, 2×2×2 k-mesh, 4 steps) on 16 vCPUs (Intel Xeon).", "r²SCAN single point with band energies, 2 runs: 18 s (16 atoms, 72 k-points, bands at 95 k-points) and 27 s (96 atoms, 1 k-point, bands at 2 k-points) on 16 vCPUs (Intel Xeon).", "r²SCAN single point with band energies, 3 runs (16 atoms): from 13 s (6 k-points, bands at 3 k-points) to 27 s (72 k-points, bands at 4 k-points) on 4 vCPUs (Intel Xeon), summing to 60 s.", "The learned potential PET-MAD, relaxations of the shaken end members, with the choice of their supercell (96 atoms): 67 s on 4 vCPUs (AMD EPYC).", "HSE06 single point with band energies, 4 runs (16 atoms, bands at 3 k-points): from 28 s (6 k-points) to 1.8 min (54 k-points) on 16 vCPUs (Intel Xeon), summing to 4.3 min.", "icet and the learned potential PET-MAD, search for a special quasirandom structure, and its relaxation to start DFT from (96 atoms): 56 s on 4 vCPUs (AMD EPYC).", "r²SCAN+SOC single point with band energies, 2 runs (16 atoms, 6 k-points, bands at 3 k-points): 42 to 64 s each on 4 vCPUs (Intel Xeon).", "HSE06 single point with unfolded bands (96 atoms, 1 k-point, bands at 2 k-points): 25 min on 16 vCPUs (Intel Xeon).", "Together these used 10 vCPU-hours.", "Of these, the runs added for a random alloy's supercell (methods run: r²SCAN, a learned potential, HSE06, r²SCAN+SOC) used 9.9 vCPU-hours.", "A calculation may also rest on runs that weren't added for it.", "Its runs, timed or not, include those on its pure end members."]}}